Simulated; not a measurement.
{"formula": "Rh5PdGa4", "space_group": "P4/mmm", "property": "Bader charges", "method": {"name": "r²SCAN, with Bader's analysis of the density", "program": "our DFT code", "known_error": "In our tests on over 100 crystals, our DFT code's and VASP's mean charges of an element differed by 0.01 e in the median, and by about 0.3 e at most, in perchlorates, where our DFT code's match a calculation with all the electrons."}, "notes": ["Sites are numbered by element in the order of the structure's list, and are given only where an element's atoms differ by 0.05 e or more.", "A Bader charge is not an oxidation state: in a salt it's usually smaller, and in an alloy it also counts how the atoms share the space.", "Our own script averages the atoms' charges, and gives any maximum of the density on a bond between two like atoms of a non-metal or metalloid to those atoms.", "Electrons between the atoms, as in an electride, count as an atom's unless the density has a maximum there."], "values": {"mean_charges_e": {"Rh": -0.54, "Pd": -0.1, "Ga": 0.7}, "charges_of_unlike_sites_e": {"Rh1": -0.67, "Rh2": -0.64, "Rh3": -0.37}, "mean_basin_volumes_Å3": {"Rh": 16.0, "Pd": 15.9, "Ga": 10.5}}, "structure": {"cell": {"a": 2.973, "c": 15.579}, "sites": [["Rh", "1a", 0, 0, 0], ["Rh", "2g", 0, 0, 0.1917], ["Rh", "2g", 0, 0, 0.3821], ["Pd", "1d", 0.5, 0.5, 0.5], ["Ga", "2h", 0.5, 0.5, 0.0981], ["Ga", "2h", 0.5, 0.5, 0.2955]], "relaxed_in": "r²SCAN", "starting_structure": "a calculated one from the Alexandria database"}, "ground_state": {"method": "r²SCAN", "program": "our DFT code", "energy_above_hull_meV_per_atom": 35, "magnetic_order": "none"}, "run_times": {"this_property": ["Our DFT code, r²SCAN single point with Bader charges (10 atoms, 676 k-points): 30 s on 4 vCPUs (AMD EPYC)."]}}